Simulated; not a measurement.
{"formula": "YAg6Al4", "space_group": "P-6m2", "property": "relaxed structure and formation energy", "method": {"name": "r²SCAN", "program": "dft", "known_error": "On alloys and other crystals with few anions or none in our tests, it missed measured formation enthalpies by 0.05 eV per atom and volumes by 1.5% on average. Its competing phases and elements may have used any of our builds. Put on one zero, their energies agreed within 0.13 meV per atom in nine of ten, but about one magnetic run in fifty ended in another state."}, "notes": ["A learned potential took the relaxation's first steps, and DFT finished it. No distortion of lower symmetry was looked for, except any that an order of spins or orbitals brings, so the crystal may be unstable against one.", "The hull is built from a list of measured and predicted phases of these elements, in the same method. Most of those were relaxed by a learned potential and then loosely by DFT, which in a few left the potential's cell as it was.", "In our tests the cohesive energies of 22 transition metals missed by 0.4 eV per atom on average, and a compound carries its elements' errors in proportion.", "The states at the Fermi level are averaged over about 0.1 eV.", "A label such as Ag1 counts that element's sites, in the structure's order.", "The formation energy is relative to hcp Y (ferromagnetic in r²SCAN, unlike the real metal; the moments lower that metal by about 40 meV per Y atom), fcc Ag and fcc Al.", "Our list of phases has no other structure of this formula, so none was compared."], "values": {"formation_energy_eV_per_atom": -0.163, "energy_above_hull_meV_per_atom": 69, "cohesive_energy_eV_per_atom": 3.41, "band_gap_eV": 0.0, "states_at_fermi_level_per_eV_per_atom": 0.34, "unenhanced_sommerfeld_coefficient_mJ_per_K2_per_mol_of_atoms": 0.8, "density_g_per_cm3": 7.03, "volume_Å3_per_atom": 18.14, "magnetic_order": "none", "dimensions_of_bonding": 3, "is_polar": false, "nearest_neighbours_Å": {"Ag–Al": 2.56, "Y–Al": 3.31}, "neighbours": {"Y": "6 Al at 3.31 Å and 12 Ag (6 at 3.34 and 6 at 3.71 Å)", "Ag1": "5 Al (1 at 2.58 and 4 at 2.71 Å), 6 Ag (2 at 2.91 and 4 at 3.10 Å) and 2 Y at 3.71 Å", "Ag2": "4 Al (2 at 2.56 and 2 at 2.70 Å), 6 Ag (2 at 2.91 and 4 at 3.10 Å) and 2 Y at 3.34 Å [distorted cuboctahedron]", "Al1": "9 Ag (3 at 2.58 and 6 at 2.70 Å)", "Al2": "6 Ag (2 at 2.56 and 4 at 2.71 Å), 2 Al at 2.97 Å and 2 Y at 3.31 Å"}, "lowest_mixture_of_other_formulas": [{"formula": "YAg8Al4", "space_group": "I4/mmm", "share_of_atoms": 0.481, "formation_energy_eV_per_atom": -0.208, "structure_is_from": "OQMD"}, {"formula": "YAg7Al5", "space_group": "Imm2", "share_of_atoms": 0.438, "formation_energy_eV_per_atom": -0.209, "structure_is_from": "OQMD"}, {"formula": "Y3Ag2Al7", "space_group": "R-3m", "share_of_atoms": 0.081, "formation_energy_eV_per_atom": -0.5, "structure_is_by_analogy": true}], "energy_above_that_mixture_meV_per_atom": 69}, "structure": {"cell": {"a": 7.375, "c": 4.236}, "sites": [["Y", "1a", 0, 0, 0], ["Ag", "3j", 0.5353, 0.4647, 0], ["Ag", "3k", 0.2017, 0.7983, 0.5], ["Al", "1c", "1/3", "2/3", 0], ["Al", "3k", 0.8011, 0.1989, 0.5]], "relaxed_in": "r²SCAN", "before_relaxation": {"source": "a calculated one from the Alexandria database", "space_group": "P-6m2", "cell": {"a": 7.428, "c": 4.288}, "sites": [["Y", "1a", 0, 0, 0], ["Ag", "3j", 0.5355, 0.4645, 0], ["Ag", "3k", 0.2011, 0.7989, 0.5], ["Al", "1c", "1/3", "2/3", 0], ["Al", "3k", 0.801, 0.199, 0.5]]}}, "notes_on_the_results": {"notes": ["No lower state came from starting with parallel spins."]}, "run_times": {"relaxation_and_ground_state": ["The learned potential PET-MAD, first guess at the structure, which DFT may not use (11 atoms): 9 s on 4 vCPUs (Intel Xeon).", "r²SCAN single point, 5 runs (11 atoms): from 11 s (225 k-points, light settings) to 19 s (225 k-points, spin-polarised, light settings) on 4 vCPUs (AMD EPYC), summing to 84 s.", "r²SCAN relaxation, 2 runs (11 atoms, 4 steps): 15 s (588 k-points) and 16 s (225 k-points) on 16 vCPUs (AMD EPYC).", "r²SCAN single point with band energies (11 atoms, 243 k-points, bands at 120 k-points): 22 s on 16 vCPUs (AMD EPYC).", "Together these used 20 vCPU-minutes."]}}